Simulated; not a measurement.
{"fragment": "Al(C2H5)F", "formula": "AlC2H5F", "face": "IrAl(110)", "about": "Part of a network of reactions for the thermal atomic layer deposition of IrAl on itself. The slab was cut from the crystal at rev-vdW-DF2's lattice (a = 3.006 Å), and is 6.5 Å thick, with its lowest 50% of atoms held and Al and Ir outermost. In rev-vdW-DF2 it had the lowest surface energy, by only 1 to 3%, of 8 endings of 5 low-index faces that aren't polar, each in its smallest cell, at chemical potentials midway between those of the film's equilibria with its two neighbouring solids. In rev-vdW-DF2's tests of this slab with Cl, CO and an adatom, a finer k-mesh than the energies' moved an energy of adsorption by up to 0.04 eV (2.2%), a wider cell (where the site was the same) by 0.02 eV (1.0%), and more held layers by 0.08 eV (4.1%), where the percentages are of those energies' mean size.", "method": "Plane-wave PAW DFT. rev-vdW-DF2 made the structures and vibrations, from starts that learned potentials proposed, and r²SCAN+rVV10, optB88-vdW and RPBE are single points on those structures. optB88-vdW is close kin to rev-vdW-DF2, so their agreement shows little, and RPBE has no dispersion, so it binds large fragments too weakly. A star marks what is adsorbed. Each fragment is alone in its cell on a clean face, where a film that grows is crowded and rough. Energies are electronic, with no zero-point energy unless they say so. The slab is Al32Ir32, with its lowest 32 atoms held, in a cell of 1.02 nm² by 25 Å, with a dipole correction. Its k-mesh is 2×2 shifted for structures and 3×3 for energies, which are extrapolated from a Gaussian smearing of 0.2 eV. Each energy had a search for lower electronic states. rev-vdW-DF2's also tested for a magnet, and the other methods have spin only where it found one. Free molecules and solids were relaxed in rev-vdW-DF2 too, in cells and meshes of their own, and each method has one cutoff for them and the slab. Atoms count as bonded within 1.22 times the sum of their covalent radii plus 0.1 Å, and hollows of different stacking aren't told apart. Wavenumbers are with the slab held still, so by the reduced mass the stretch of a bond to one of its atoms is too low, by up to about half where that atom is much the lighter.", "search": "The learned potential PET-MAD relaxed 112 starts, which were made by docking it at random sites. It then tried 64 changes to the lowest. Another learned potential relaxed 144 more starts. DFT relaxed 5 of the proposed structures.", "known_errors": ["Against 9 binding energies of H, O and small molecules on Ru, Rh and Ir, derived from measurements, the mean absolute error was 0.33 eV (29% of the mean size) in rev-vdW-DF2, 0.49 (43%) in r²SCAN+rVV10, 0.33 (29%) in optB88-vdW and 0.29 (25%) in RPBE. In rev-vdW-DF2, all of them were too strong. RPBE's error is mostly that of NH₃ and two alkanes, which it binds too weakly or not at all. In rev-vdW-DF2, 7 differences between them of over 0.2 eV (0.61 on average) were 25% off, and 100% had the right sign. So rev-vdW-DF2 missed our pass mark (0.2 eV and 25%, with differences under 50% off and 85% right in sign). Trends between faces are barely tested. No measured case had a halogen, a precursor or a large ligand, or was on Mo or a compound.", "In all 26 whole reactions that were checked against tabulated enthalpies (of metal halides, carbonyls and RuO₄), all four methods put the way from the gaseous precursor to the film too far uphill, by a mean 1.6 to 1.9 eV a molecule (47% to 57% of the mean size). Their spread doesn't show this error, and how it's shared among the steps is unknown.", "A random 75 early fragments were searched again, about three times as hard and from another seed. In rev-vdW-DF2 that found a state over 0.1 eV lower (3% of a mean formation energy) in 6 of them, by at most 0.8 eV. The larger ones among them had had about 50 to 65 starts on PET-MAD, where later ones have 112."], "first_starts_that_became_something_else_on_PET-MAD": {"AlF* + C2H5*": 1}, "formation_energy_eV": {"reaction": "Al(solid) + 2 CH4(g) + HF(g) → Al(C2H5)F* + 2 H2(g)", "rev-vdW-DF2": -2.05, "r²SCAN+rVV10": -2.15, "optB88-vdW": -2.29, "RPBE": -1.17, "range": "1.12 eV, 58% of their mean size (0.24 eV without RPBE)", "signs": "agree"}, "in_rev-vdW-DF2": {"bonded": "Al to 2 Al and 2 Ir; F to 1 Al", "bonds_to_the_slab_Å": {"Al1–Ir(s)": [2.56, 2.56], "Al1–Al(s)": [2.72, 3.02], "F9–Al(s)": [1.91]}, "own_bonds_Å": {"Al1–C2": 1.96, "C2–H3": 1.1, "C2–H4": 1.1, "C2–C5": 1.53, "C5–H6": 1.1, "C5–H7": 1.1, "C5–H8": 1.1, "Al1–F9": 1.83}, "bader_charge_e": 0.49, "bader_charges_e": {"Al1": 2.13, "C2": -0.67, "H3": -0.0, "H4": -0.0, "C5": 0.03, "H6": -0.02, "H7": -0.02, "H8": -0.01, "F9": -0.95}, "work_function_eV": {"clean": 5.22, "with_it": 5.05}, "d_band_centre_of_the_bonded_atoms_when_clean_eV": -1.69, "largest_move_of_a_slab_atom_Å": 0.25, "poses_and_their_eV_above_it_on_the_structures_mesh": [["Al to 2 Al and 2 Ir; F to 1 Al", 0.0], ["Al to 2 Al and 2 Ir; F to 1 Al", 0.04], ["Al to 2 Al and 2 Ir; C to 1 Ir", 0.47]], "structure_Å": "Al1 0.00 0.00 1.89; C2 -0.72 0.51 3.64; H3 0.10 1.02 4.19; H4 -0.92 -0.42 4.20; C5 -1.97 1.40 3.61; H6 -2.81 0.91 3.09; H7 -1.79 2.35 3.09; H8 -2.32 1.65 4.63; F9 1.49 -1.05 2.09; Al(s) -1.87 1.32 -0.09; Al(s) 1.75 -1.24 0.21; Ir(s) 0.77 1.29 -0.18; Ir(s) -0.96 -1.16 -0.18"}, "run_times": ["a search for a fragment's poses with the learned potential PET-MAD (73 atoms): 482 s on 16 vCPUs (Intel Xeon).", "relaxations with a learned potential, and not DFT (73 atoms): 26 s on one shared H100.", "rev-vdW-DF2 relaxation of a slab, 6 runs (64 to 73 atoms): 18 to 288 s each on 16 vCPUs (AMD EPYC, Intel Xeon).", "rev-vdW-DF2 single point on a slab, with a search for lower electronic states, 3 runs (64 to 73 atoms): 13 to 234 s each on 16 vCPUs (AMD EPYC).", "r²SCAN+rVV10 single point on a slab, with a search for lower electronic states, 2 runs (64 to 73 atoms): 79 to 122 s each on 16 vCPUs (AMD EPYC).", "optB88-vdW single point on a slab, with a search for lower electronic states, 2 runs (64 to 73 atoms): 30 to 49 s each on 16 vCPUs (AMD EPYC, Intel Xeon).", "RPBE single point on a slab, with a search for lower electronic states, 2 runs (64 to 73 atoms): 19 to 45 s each on 16 vCPUs (AMD EPYC, Intel Xeon).", "rev-vdW-DF2 force constants of an adsorbate by finite differences in the DFT code, 2 runs (73 atoms): 551 to 682 s each on 16 vCPUs (Intel Xeon)."]}